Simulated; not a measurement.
{"formula": "Rb2NaVSe4", "space_group": "Fddd", "property": "relaxed structure and formation energy", "method": {"name": "r²SCAN+rVV10", "program": "dft"}, "notes": ["A learned potential took the relaxation's first steps, and DFT finished it. No distortion of lower symmetry was looked for, except any that an order of spins or orbitals brings, so the crystal may be unstable against one.", "The hull is built from a list of measured and predicted phases of these elements, in the same method. Most of those were relaxed by a learned potential and then loosely by DFT, which in a few left the potential's cell as it was.", "In our tests the cohesive energies of 22 transition metals missed by 0.4 eV per atom on average, and a compound carries its elements' errors in proportion.", "The formation energy is relative to bcc Rb, bcc Na, bcc V and trigonal Se.", "Our list of phases has no other structure of this formula, so none was compared.", "The gap in r²SCAN+rVV10 is typically 20 to 30% too narrow, by our tests."], "values": {"formation_energy_eV_per_atom": -1.177, "energy_above_hull_meV_per_atom": 31, "cohesive_energy_eV_per_atom": 3.49, "band_gap_eV": 1.47, "gap_is_direct": true, "least_direct_gap_eV": 1.47, "density_g_per_cm3": 3.56, "volume_Å3_per_atom": 32.67, "magnetic_order": "none", "dimensions_of_bonding": 3, "is_polar": false, "nearest_neighbours_Å": {"V–Se": 2.29, "Na–Se": 2.8, "Rb–Se": 3.44}, "neighbours": {"Rb": "8 Se (6 at 3.44 to 3.58 and 2 at 4.25 Å), 2 Na at 4.07 Å and 3 V (2 at 4.07 and 1 at 4.23 Å) [2 more Se at 4.73 Å]", "Na": "4 Se at 2.80 Å [NaSe₄, with angles of 85 and 123°]", "V": "4 Se at 2.29 Å [VSe₄ tetrahedron]", "Se": "1 V at 2.29 Å, 1 Na at 2.80 Å and 4 Rb (3 at 3.44 to 3.58 and 1 at 4.25 Å)"}, "shortest_distances_of_other_pairs_Å": {"Na–V": 3.34}, "lowest_mixture_of_other_formulas": [{"formula": "Rb3VSe4", "space_group": "Pnma", "share_of_atoms": 0.667, "formation_energy_eV_per_atom": -1.274, "structure_is_from": "Alexandria"}, {"formula": "Na3VSe4", "space_group": "P-42_1c", "share_of_atoms": 0.333, "formation_energy_eV_per_atom": -1.077, "structure_is_from": "our own calculations"}], "energy_above_that_mixture_meV_per_atom": 31}, "structure": {"origin_choice": 2, "cell": {"a": 6.688, "b": 13.432, "c": 23.277}, "sites": [["Rb", "16g", 0.125, 0.125, 0.4433], ["Na", "8a", 0.125, 0.125, 0.125], ["V", "8b", 0.125, 0.125, 0.625], ["Se", "32h", 0.0666, 0.2747, 0.9322]], "relaxed_in": "r²SCAN+rVV10", "before_relaxation": {"source": "a calculated one, made by putting other elements into a structure from the Materials Project or the Crystallography Open Database and relaxing it with the learned potential PET-OMat", "space_group": "Fddd", "origin_choice": 2, "cell": {"a": 6.845, "b": 13.977, "c": 23.77}, "sites": [["Rb", "16g", 0.125, 0.125, 0.4438], ["Na", "8a", 0.125, 0.125, 0.125], ["V", "8b", 0.125, 0.125, 0.625], ["Se", "32h", 0.0642, 0.2774, 0.9311]]}}, "notes_on_the_results": {"notes": ["Through its 4 Se, Na shares edges with 2 V. Through its 4 Se, V shares edges with 2 Na. That count leaves out Rb.", "The relaxed crystal is itself among the listed phases, one built by analogy with a form of Rb₂AgVSe₄.", "No moments survive from a start with parallel spins.", "The band gap is direct, at Γ."], "on_the_method": {"known_error": "On compounds with a large volume per atom in our tests, it missed measured formation enthalpies by 0.06 eV per atom and volumes by 1.7% on average. Its competing phases and elements may have used any of our builds. Put on one zero, their energies agreed within 0.13 meV per atom in nine of ten, but about one magnetic run in fifty ended in another state."}}, "run_times": {"relaxation_and_ground_state": ["The learned potential PET-OMat, first guess at the structure, which DFT may not use (16 atoms): 6 s on 4 vCPUs (Intel Xeon).", "r²SCAN+rVV10 single point, 2 runs (16 atoms): 17 s (81 k-points) and 21 s (20 k-points, spin-polarised) on 4 vCPUs.", "r²SCAN+rVV10 relaxation (16 atoms, 20 k-points, 6 steps): 18 s on 4 vCPUs (Intel Xeon 6975P-C).", "r²SCAN+rVV10 single point with band energies (16 atoms, 20 k-points, bands at 27 k-points): 35 s on 4 vCPUs (Intel Xeon 6975P-C).", "r²SCAN+rVV10 single point with band energies (16 atoms, 20 k-points, bands at 4 k-points): 3 s on one H100 GPU.", "Together these used 6.5 vCPU-minutes and 3 s of an H100."]}}